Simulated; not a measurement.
{"formula": "Sr3Ag3Zn", "space_group": "C2/m", "property": "relaxed structure and formation energy", "method": {"name": "r²SCAN", "program": "dft", "known_error": "On alloys and other crystals with few anions or none in our tests, it missed measured formation enthalpies by 0.05 eV per atom and volumes by 1.5% on average. Its competing phases and elements may have used any of our builds. Put on one zero, their energies agreed within 0.13 meV per atom in nine of ten, but about one magnetic run in fifty ended in another state."}, "notes": ["A learned potential took the relaxation's first steps, and DFT finished it. No distortion of lower symmetry was looked for, except any that an order of spins or orbitals brings, so the crystal may be unstable against one.", "The hull is built from a list of measured and predicted phases of these elements, in the same method. Most of those were relaxed by a learned potential and then loosely by DFT, which in a few left the potential's cell as it was.", "In our tests the cohesive energies of 22 transition metals missed by 0.4 eV per atom on average, and a compound carries its elements' errors in proportion.", "The states at the Fermi level are averaged over about 0.1 eV.", "A label such as Sr1 counts that element's sites, in the structure's order.", "The formation energy is relative to fcc Sr (ferromagnetic in r²SCAN, unlike the real metal; the moments lower that metal by about 8 meV per Sr atom), fcc Ag and hcp Zn.", "Our list of phases has no other structure of this formula, so none was compared."], "values": {"formation_energy_eV_per_atom": -0.277, "energy_above_hull_meV_per_atom": 7, "cohesive_energy_eV_per_atom": 2.49, "band_gap_eV": 0.0, "states_at_fermi_level_per_eV_per_atom": 0.46, "unenhanced_sommerfeld_coefficient_mJ_per_K2_per_mol_of_atoms": 1.09, "density_g_per_cm3": 5.38, "volume_Å3_per_atom": 28.75, "magnetic_order": "none", "dimensions_of_bonding": 3, "is_polar": false, "nearest_neighbours_Å": {"Ag–Zn": 2.65, "Ag–Ag": 2.87, "Sr–Ag": 3.25}, "neighbours": {"Sr1": "7 Ag at 3.25 to 3.52 Å, 4 Zn (2 at 3.30, 1 at 3.41 and 1 at 3.47 Å) and 4 Sr (1 at 3.98, 1 at 4.07 and 2 at 4.11 Å)", "Sr2": "7 Ag at 3.34 to 3.46 Å and 6 Sr (1 at 4.03, 1 at 4.04 and 4 at 4.18 Å)", "Sr3": "6 Ag at 3.30 to 3.46 Å, 2 Zn at 3.48 Å and 6 Sr at 4.03 to 4.18 Å", "Ag1": "3 Zn (2 at 2.65 and 1 at 3.05 Å, the nearest two 120° apart), 1 Ag at 3.01 Å and 6 Sr at 3.25 to 3.52 Å", "Ag2": "2 Ag at 2.87 Å (114° apart) and 7 Sr at 3.34 to 3.41 Å", "Ag3": "1 Zn at 2.76 Å, 1 Ag at 2.87 Å (Zn–Ag–Ag 117°) and 7 Sr (2 at 3.30, 2 at 3.37 and 3 at 3.46 Å)", "Zn": "4 Ag (2 at 2.65, 1 at 2.76 and 1 at 3.05 Å) and 6 Sr at 3.30 to 3.48 Å"}, "lowest_mixture_of_other_formulas": [{"formula": "SrAg", "space_group": "Pnma", "share_of_atoms": 0.743, "formation_energy_eV_per_atom": -0.289, "structure_is_from": "the Materials Project"}, {"formula": "SrZn5", "space_group": "Pnma", "share_of_atoms": 0.171, "formation_energy_eV_per_atom": -0.26, "structure_is_from": "the Materials Project"}, {"formula": "SrAg2", "space_group": "Imma", "share_of_atoms": 0.086, "formation_energy_eV_per_atom": -0.287, "structure_is_from": "the Materials Project"}], "energy_above_that_mixture_meV_per_atom": 7}, "structure": {"cell": {"a": 11.666, "b": 4.581, "c": 16.093, "beta": 110.61}, "sites": [["Sr", "4i", 0.0432, 0, 0.3909], ["Sr", "4i", 0.1019, 0, 0.9213], ["Sr", "4i", 0.2542, 0, 0.236], ["Ag", "4i", 0.3629, 0, 0.4572], ["Ag", "4i", 0.3935, 0, 0.9208], ["Ag", "4i", 0.4472, 0, 0.76], ["Zn", "4i", 0.2504, 0, 0.6021]], "relaxed_in": "r²SCAN", "before_relaxation": {"source": "a calculated one from the Alexandria database", "space_group": "C2/m", "cell": {"a": 11.699, "b": 4.66, "c": 16.079, "beta": 110.42}, "sites": [["Sr", "4i", 0.0401, 0, 0.3899], ["Sr", "4i", 0.1019, 0, 0.9211], ["Sr", "4i", 0.2525, 0, 0.2357], ["Ag", "4i", 0.3627, 0, 0.4578], ["Ag", "4i", 0.391, 0, 0.9208], ["Ag", "4i", 0.4513, 0, 0.7604], ["Zn", "4i", 0.2523, 0, 0.6005]]}}, "notes_on_the_results": {"notes": ["The relaxed crystal is itself among the listed phases, one from Alexandria.", "No lower state came from starting with parallel or opposed spins."]}, "run_times": {"relaxation_and_ground_state": ["The learned potential PET-MAD, first guess at the structure, which DFT may not use (14 atoms): 9 s on 4 vCPUs (AMD EPYC).", "r²SCAN single point (14 atoms, 25 k-points, spin-polarised): 21 s on 4 vCPUs (AMD EPYC).", "r²SCAN single point, 12 runs: from 9 s (14 atoms, 108 k-points, light settings) to 2.2 min (28 atoms, 60 k-points, spin-polarised, light settings) on 16 vCPUs (AMD EPYC), summing to 5.2 min.", "r²SCAN relaxation (14 atoms, 120 k-points, 4 steps): 19 s on 16 vCPUs (AMD EPYC).", "r²SCAN single point with band energies (14 atoms, 120 k-points, bands at 178 k-points): 32 s on 16 vCPUs (AMD EPYC).", "Together these used 99 vCPU-minutes."]}}